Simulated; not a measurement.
{"formula": "La4Si2O7S3", "space_group": "I4_1/amd", "property": "point defect", "of": {"defect": "Mg on La's site", "site": ["La", "16h", 0, 0.0124, 0.3424]}, "method": {"name": "DD-RSH-CAM supercell at one k-point, with the atoms held where r²SCAN left them after a search in PBEsol, and corrected for its size", "program": "VASP 6.6.1, with our DFT code for the band gap and the permittivities, and pydefect 0.10.1 for the correction", "known_error": "Four deep acceptors' levels were 0.4 to 1.2 eV deeper than measured."}, "notes": ["Charges from +1 to −1 were calculated, in a supercell of 64 atoms whose images lie 11.2 Å apart. There, at one mean-value k-point, away from Γ, VASP relaxed twelve defect structures with PBEsol, and then, with r²SCAN, the best at each charge that the defect held. A relaxation stops, often at its first step in the second functional, once it is predicted to gain under 4 meV more in the first or 8 meV in the second, and that gain is counted. One that runs out of steps may have up to 50 meV left. The size correction (after Kumagai and Oba) uses a static permittivity of 17.3 to 18.4 by axis. Of two sites it is on the one that is lowest at a charge of −1, by 0.29 eV in PBEsol. Its other charges were started only there, and on another site its levels may differ.", "VASP then ran DD-RSH-CAM on four of the defect's structures and on the perfect cell, with the atoms held. Those are the states that were stable in r²SCAN or might become so, and the hybrid hasn't tested any other charge. The valence-band top is the perfect cell's highest level, moved by r²SCAN's step from its k-point to the true top, and the gap of 4.4 eV is DD-RSH-CAM's by our DFT code. DD-RSH-CAM's share of exact exchange falls from 100% at short range to 21% at long range, which is the inverse of the crystal's electronic permittivity, and is half way between at 0.4 Å.", "This Mg has no valence electron left to give once the defect's charge is −1, so at +1 the further holes are on the host's atoms. Only the nearest neighbours are listed, so longer bonds may be left out.", "In our tests on nine oxides of Zn, Cd or main-group metals, DD-RSH-CAM's gap was always wider than the measured one, by 0.7 eV on average. So this gap may be too wide, and levels may lie nearer one edge or both than is given.", "The remaining notes are on the crystal's structure and ground state.", "The gap in r²SCAN is typically 20 to 30% too narrow, by our tests."], "caution": "Some of these results are doubtful; see the notes after them.", "structure": {"origin_choice": 2, "cell": {"a": 12.159, "c": 14.443}, "sites": [["La", "16g", 0.1709, 0.4209, 0.875], ["La", "16h", 0, 0.0124, 0.3424], ["Si", "16h", 0, 0.1266, 0.0977], ["O", "8e", 0, 0.25, 0.1435], ["O", "16h", 0, 0.0264, 0.1742], ["O", "32i", 0.1164, 0.11, 0.044], ["S", "4a", 0, 0.75, 0.125], ["S", "4b", 0, 0.25, 0.375], ["S", "16f", 0.3506, 0, 0]], "relaxed_in": "r²SCAN", "starting_structure": "a measured one from the Crystallography Open Database"}, "values": {"host_band_gap_eV": 4.43, "stable_charges": [1, -1], "transition_levels": [{"charges": "+1/-1", "above_valence_band_eV": 1.45, "below_conduction_band_eV": 2.98}]}, "ground_state": {"method": "r²SCAN", "program": "our DFT code", "energy_above_hull_meV_per_atom": 0, "magnetic_order": "none"}, "notes_on_the_results": {"notes": ["As the Fermi level rises through the gap, the defect's charge goes from +1 to −1. (+1/−1) lies 1.45 eV above the valence-band top and 2.98 eV below the conduction-band bottom. It takes more than one electron at once (negative U), and there the charge 0 lies 0.54 eV higher.", "Counting from the valence-band top, the study from r²SCAN's energies, in HSE06's gap of 3.7 eV, has (+1/−1) at 0.89 eV. That puts (+1/−1) 2.86 eV below HSE06's conduction-band bottom.", "At a charge of −1, it has 2 O at 2.05 to 2.16 Å and 3 S at 2.68 to 2.72 Å, where La had 3 O at 2.44 to 2.56 Å and 3 S at 2.92 Å (of which 1 O is now 3.53 Å away and 1 S is now 3.84 Å away), and lies 0.9 Å off the site. At a charge of +1, it has 3 O at 1.98 to 2.04 Å and 2 S at 2.49 to 3.05 Å, where La had 3 O at 2.44 to 2.56 Å and 3 S at 2.92 Å (of which 1 S is now 3.52 Å away), and lies 0.7 Å off the site, and one S atom has moved 1.4 Å towards the defect's site, and two S have formed a bond of 2.11 Å.", "Much of the conduction-band bottom lies on La, whose 4f levels r²SCAN misplaces, so the defect's levels are less sure than usual. Not every starting structure settled in the search for a distortion that traps a hole at a charge of −1, so a lower state at a charge of 0 may have been missed."]}, "run_times": {"this_property": ["Our DFT code, r²SCAN DFPT permittivity and Born charges with their ground state (64 atoms, 16 k-points, further k-points of its own for the field's response): 81 s on 16 vCPUs (AMD EPYC).", "Our DFT code, RPA@r²SCAN dielectric matrix at one q-point with its ground state (64 atoms, 1 k-point, 4,454 empty bands, 100 eV screening cutoff): 14 min on 16 vCPUs (Intel Xeon).", "Our DFT code, DD-RSH-CAM single point (64 atoms, 2×2×2 k-mesh): 6.0 min on 32 vCPUs (Intel Xeon).", "Our DFT code, DD-RSH-CAM's screened stand-in single point with band energies (64 atoms, 2×2×2 k-mesh, bands at 1 k-point): 9.5 min on 32 vCPUs (Intel Xeon).", "Our DFT code, r²SCAN single point (64 atoms, 2×2×2 k-mesh): 18 s on 4 vCPUs (AMD EPYC 9R45).", "Our DFT code, HSE06 single point with band energies (64 atoms, 2×2×2 k-mesh, bands at 1 k-point): 7.5 min on 32 vCPUs (Intel Xeon).", "Our DFT code, r²SCAN single point with band energies (64 atoms, 16 k-points, bands at 4 k-points): 15 s on 16 vCPUs (Intel Xeon).", "Our DFT code, r²SCAN DFPT Γ-point phonons, permittivity and Born charges with their ground state (64 atoms, 16 k-points, further k-points of its own for the field's response): 5.3 min on 16 vCPUs (AMD EPYC).", "pydefect, finite-size charge corrections, 27 runs: 2 to 3 s each on 4 vCPUs, summing to 67 s.", "Its runs, timed or not, include those on the perfect crystal, and the semilocal search for the defect's structures."]}}